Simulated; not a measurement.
{"formula": "In3AlSb4", "space_group": "I-42m", "property": "electronic permittivity and Born charges", "method": {"name": "HSE06 perturbation theory, with the ions held, on the structure from r²SCAN+rVV10", "program": "dft", "known_error": "In our tests of HSE06 on 19 crystals without moments, the electronic permittivity was typically 2% from the measured one, and at worst 35% too low."}, "notes": ["The structure's stability wasn't tested in HSE06.", "The values leave out spin–orbit coupling.", "The remaining notes are on the crystal's structure and ground state.", "Without spin–orbit coupling, a narrow gap in r²SCAN+rVV10 of a compound of Sb, Te, Hg or Tl can be too wide as well as too narrow.", "With spin–orbit coupling a gap in r²SCAN+rVV10 is usually too narrow, so it needn't be nearer the real one than the gap without."], "caution": "Some of these results are doubtful; see the notes after them.", "values": {"electronic_permittivity": null, "refractive_index": null, "principal_refractive_indices": null, "birefringence": null, "reflectance_below_the_gap": null, "electronic_polarisability_Å3_per_formula_unit": null, "electronic_permittivity_tensor": null, "born_charges_e": null}, "structure": {"cell": {"a": 6.425, "c": 12.845}, "sites": [["In", "2a", 0, 0, 0], ["In", "4d", 0, 0.5, 0.25], ["Al", "2b", 0, 0, 0.5], ["Sb", "8i", 0.2395, 0.2395, 0.3792]], "relaxed_in": "r²SCAN+rVV10", "starting_structure": "a guess, made by putting other elements into another crystal's structure, and relaxing or resizing it with learned potentials"}, "ground_state": {"method": "r²SCAN+rVV10", "program": "dft", "energy_above_hull_meV_per_atom": 1, "magnetic_order": "none"}, "notes_on_the_results": {"notes": ["The numbers that follow are only as calculated, and are too unsure to count as results. The response to a field didn't converge with the k-points of our usual mesh, and no finer one was run.", "Electronic permittivity ε∞, with the ions held: 11.21 in the plane of a and b and 11.14 along c, with a mean of 11.19. Well below the gap and above the vibrations, the mean gives a refractive index of 3.345, and the birefringence is 0.011, with the lower index for a field along c.", "Born charges in e, as means over directions: In1 +2.31, In2 +2.29, Al +1.83, Sb −2.18.", "Where the gap without exact exchange is narrow or closed, as it is here, HSE06's electronic permittivity can be far off."]}, "run_times": {"this_property": ["HSE06 single point (8 atoms, 32 k-points): 20 s on 16 vCPUs (AMD EPYC).", "HSE06 DFPT permittivity and Born charges with their ground state (8 atoms, 32 k-points): 7.0 min on 32 vCPUs (AMD EPYC).", "Together these used 3.8 vCPU-hours."]}}